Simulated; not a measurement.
{"formula": "YSc(AsO4)2", "space_group": "I-4m2", "property": "refractive index and optical absorption", "method": {"name": "r²SCAN by independent particles, moved to HSE06's gap, without excitons, local fields, phonons or spin–orbit coupling", "program": "dft", "known_error": "In our tests on 54 crystals with direct gaps over 1.2 eV, it missed the refractive index measured below the gap by 3% on average, while Abbe numbers were about a quarter too high, and absorption near the edge was often only half the measured."}, "notes": ["Local fields, which are strong in a molecule or a molecular ion, would lower the index most along its bonds, and can halve the birefringence.", "The remaining notes are on the crystal's structure and ground state.", "The gap in r²SCAN is typically 20 to 30% too narrow, by our tests."], "structure": {"cell": {"a": 6.917, "c": 6.192}, "sites": [["Y", "2a", 0, 0, 0], ["Sc", "2c", 0, 0.5, 0.25], ["As", "2b", 0, 0, 0.5], ["As", "2d", 0, 0.5, 0.75], ["O", "8i", 0.1878, 0, 0.6749], ["O", "8i", 0.3205, 0, 0.0669]], "relaxed_in": "r²SCAN", "starting_structure": "a calculated one from the Alexandria database"}, "values": {"refractive_index_at_long_wavelengths": 1.84, "electronic_permittivity": 3.39, "refractive_index_at_589_nm": 1.86, "refractive_index_at_589_nm_by_polarisation": {"across c": 1.83, "along c": 1.94}, "birefringence_at_long_wavelengths": 0.109, "birefringence_at_589_nm": 0.114, "abbe_number": 49, "onset_of_direct_absorption_at_1_per_μm_eV": 6.33, "onset_above_band_gap_eV": 0.39, "onset_of_direct_absorption_at_10_per_μm_eV": 6.69, "direct_absorption_at_589_nm_per_μm": 0, "efficiency_of_an_ideal_solar_cell_0.5_μm_thick_by_direct_absorption_percent": 0.0}, "ground_state": {"method": "r²SCAN", "program": "dft", "energy_above_hull_meV_per_atom": 19, "magnetic_order": "none"}, "notes_on_the_results": {"notes": ["Every transition is moved up by 1.29 eV, which makes the least direct gap 5.94 eV, as in HSE06. That is also its band gap.", "The transition across r²SCAN's least direct gap, at Γ, is forbidden or nearly so: its Kane energy 2|p|²/m is under 0.01 eV. The first transition at that point whose mean Kane energy is 1 eV or more lies 0.35 eV higher.", "Direct absorption that is under 1 per μm, but can still matter in a thick piece, begins at the least direct gap of 5.94 eV.", "Some polarisation reaches 1 per μm at 6.31 eV, and at 6.42 eV all of them do, a spread of 0.11 eV. By axis, it is first reached at 6.31 eV across c and 6.42 eV along c.", "Up to 13 eV, the mean ε₂, smoothed, has peaks of 3.8 at 7.5 eV, 4.5 at 8.3 eV, 3.8 at 10.0 eV and 3.8 at 11.2 eV.", "The onsets share the error of HSE06's gap. In our tests on crystals other than halides to which it gave 4 to 6 eV, HSE06 missed 14 measured band gaps by 0.4 eV on average, nearly always too narrow, and 28 edges of absorption by as much, either way."]}, "run_times": {"this_property": ["HSE06 single point with band energies (12 atoms, 32 k-points, bands at 4 k-points): 21 s on 16 vCPUs (AMD EPYC).", "r²SCAN single point with independent-particle optics, 2 runs (12 atoms, 5×5×5 k-mesh): 17 s (1 k-point for the optics, 32 empty bands) and 1.8 min (44 empty bands) on 4 vCPUs (AMD EPYC).", "Together these used 14 vCPU-minutes."]}}